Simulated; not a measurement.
{"formula": "Sc2Fe2Ga2C", "space_group": "C2/m", "property": "magnetic ground state among collinear orders", "method": {"name": "r²SCAN", "program": "dft", "known_error": "On metals of V to Ni other than oxides and halides in our tests, it told rightly whether a magnet has a net moment or is an antiferromagnet in 82 of 96, made strong magnets' net moments 14% too large on average, and gave moments to 13 of 22 that have no magnetic order. Its competing phases and elements may have used any of our builds. Put on one zero, their energies agreed within 0.13 meV per atom in nine of ten, but about one magnetic run in fifty ended in another state."}, "notes": ["The moments are spins alone, and a site's is that within a sphere whose radius is about 0.4 of its atom's shortest bond.", "r²SCAN puts the magnetic metals Cr, Fe and Co too low in energy beside many of their compounds, so one that has been made can seem unstable, most of all where that element is among its competing phases.", "Plain r²SCAN's moments in the antiferromagnetic metals that we tested were about right where the measured ones are large, but 1 to 2 μB too high where those are about 2 μB or less. Plain r²SCAN also gives moments, small or large, to many metals that have no magnetic order."], "caution": "Some of these results are doubtful; see the notes after them.", "structure": {"cell": {"a": 10.618, "b": 3.371, "c": 7.031, "beta": 123.85}, "sites": [["Sc", "4i", 0.4383, 0, 0.7357], ["Fe", "4i", 0.1952, 0, 0.065], ["Ga", "4i", 0.139, 0, 0.6553], ["C", "2a", 0, 0, 0]], "relaxed_in": "r²SCAN", "starting_structure": "a calculated one from the Alexandria database"}, "values": {"magnetic_order": "antiferromagnetic", "kind_of_order_is_decided_in_this_method": true, "net_moment_μB_per_formula_unit": 0.0, "site_moments_μB": {"Fe": [2.18, -2.18], "Ga": [0.05, -0.05]}, "list_of_orders": [{"order": "the ground state's order (spins opposed in none of the Fe–Fe pairs at 2.43 Å, all at 3.80 Å, none at 5.87 Å and all at 5.96 Å)", "energy_meV_per_magnetic_atom": -60}, {"order": "spins opposed in none of the Fe–Fe pairs at 2.43 Å, all at 3.80 Å, all at 5.87 Å and none at 5.96 Å", "energy_meV_per_magnetic_atom": -59}, {"order": "spins opposed in none of the Fe–Fe pairs at 2.43 Å, none at 3.80 Å, all at 5.87 Å and all at 5.96 Å", "energy_meV_per_magnetic_atom": -7.3}, {"order": "parallel spins", "energy_meV_per_magnetic_atom": 0}, {"order": "spins opposed in all of the Fe–Fe pairs at 2.43 Å, all at 3.80 Å, all at 5.87 Å and all at 5.96 Å", "energy_meV_per_magnetic_atom": 147}]}, "ground_state": {"method": "r²SCAN", "program": "dft", "energy_above_hull_meV_per_atom": 8}, "notes_on_the_results": {"notes": ["By their coarse meshes of k-points, the list's energies can be several meV off.", "Spins are parallel out to 3.37 Å, and opposed in all of the Fe–Fe pairs at 3.72 Å and in all at 5.02 Å. The spins form alternating (101) layers, 2.0 Å apart.", "This is the lowest state found from 18 collinear starts. The list's distances and energies, per Fe, are from rougher runs with fewer k-points, on the structure relaxed from parallel spins. With the two compared states relaxed and with the full k-points, this state lies 74 meV per Fe below parallel spins. The list leaves out further states, from +66 up."]}}